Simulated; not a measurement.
{"formula": "LaEuTe2", "space_group": "R-3m", "property": "electric field gradients and quadrupole couplings", "method": {"name": "r²SCAN+rVV10", "program": "dft", "known_error": "In our tests on 74 crystals, none a known magnet or with a U, 83 quadrupole couplings lay typically 10% from the measured ones, but small ones can be far off, and in four salts with nearly degenerate d orbitals Fe's Mössbauer splittings were mostly 1.6 to 3 times too large."}, "notes": ["The gradients are for atoms at rest. Vzz is the tensor's principal value of largest size. A coupling is the size of eQVzz/h, for the isotope's tabulated quadrupole moment Q (Stone, IAEA, INDC(NDS)-0833, 2021).", "Spin–orbit coupling is left out, which can move the gradients at and beside Eu and Te. In our tests it moved some heavy elements' by next to nothing, and Bi's in Bi₂Se₃ by over half.", "We haven't compared a gradient at Eu with measurement, so the known error doesn't cover it.", "The gradients are those of the magnetic state, whose order, uneven filling of the orbitals or slight distortion can give a site a gradient or an asymmetry that the structure's symmetry forbids. Where it makes a site's atoms differ, the largest is given. An NQR line leaves out the hyperfine field of that order, which would split it.", "The remaining notes are on the crystal's structure and ground state.", "r²SCAN puts Eu's filled 4f levels too high, which narrows the gap of a compound of divalent Eu or closes it, and its volume can be 5% too small."], "caution": "Some of these results are doubtful; see the notes after them.", "structure": {"cell": {"a": 4.556, "c": 22.546}, "sites": [["La", "3a", 0, 0, 0], ["Eu", "3b", 0, 0, 0.5], ["Te", "6c", 0, 0, 0.2491]], "relaxed_in": "r²SCAN+rVV10", "starting_structure": "a calculated one from the Alexandria database"}, "values": {"sites": {"La": {"Vzz_1e21_V_per_m2": -0.31, "asymmetry": 0.0, "Vzz_axis": "along c", "isotope": "139La", "quadrupole_coupling_size_MHz": 1.55, "highest_NQR_line_MHz": 0.332}, "Eu": {"Vzz_1e21_V_per_m2": 0.07, "asymmetry": 0.0, "isotope": "151Eu", "quadrupole_coupling_size_MHz": 1.59, "highest_NQR_line_MHz": 0.477}, "Te": {"Vzz_1e21_V_per_m2": null}}}, "ground_state": {"method": "r²SCAN+rVV10", "program": "dft", "energy_above_hull_meV_per_atom": 9, "magnetic_order": "antiferromagnetic", "kind_of_order_is_decided_in_this_method": false}, "notes_on_the_results": {"notes": ["In 10²¹ V/m², Vzz comes out as +0.26 (asymmetry 0.00) at Te. That isn't given as a value, since it changes much with the k-points.", "At La, a coarser mesh of k-points changes the gradient by 13%.", "At Eu, a coarser mesh of k-points may change the gradient by up to a quarter, or by 0.04 × 10²¹ V/m² where it is small.", "The remaining notes are on the crystal's structure and ground state.", "The magnetic order is undecided, since the lowest states are too close to rank with confidence.", "r²SCAN+rVV10 can choose the wrong magnetic order in a metal."]}, "run_times": {"this_property": ["r²SCAN+rVV10 single point with electric field gradients, 2 runs (8 atoms, spin-polarised): 1.9 min (784 k-points) and 1.9 min (1,682 k-points) on 16 vCPUs."]}}